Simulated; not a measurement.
{"property": "formation energy and charge levels of a defect in a 2D semiconductor or insulator", "host": "monolayer h-BN (honeycomb)", "formula": "BN", "defect": "B on a site of N beside a vacancy on a site of N", "symbol": "B_N–v_N", "series": ["Atoms on a site of N, beside a vacancy on a site of N, in monolayer h-BN, with what is put in changing", "Monolayers with B on the site of an anion beside a vacancy on the site of an anion, with the host changing"], "method": "Plane-wave PAW DFT in our DFT code, on a free-standing monolayer that repeats only in its plane, with no symmetry and no vibrations. r²SCAN+rVV10 made 62 rough relaxations in a cell of 50 sites at one k-point, from different sites, remade bonds, random moves and net spins, and from the lowest neutral shapes among 120 relaxations in the learned potential PET-MAD and in another. r²SCAN+rVV10 relaxed the lowest few at each charge in the main cell of 162 sites at Γ, and HSE06, which has no dispersion here, relaxed the lowest few of those, and each charge's shape at the next. r²SCAN+rVV10 also tried HSE06's lowest. rev-vdW-DF2 relaxed only r²SCAN+rVV10's lowest, or failing that HSE06's. Each of these three functionals has its own lattice, which is held. Forces were brought under 0.025 eV/Å. The charges from −2 to +2 were tried. The screened hybrid is a single point on HSE06's structure. It is r²SCAN with a share of exact exchange that follows the sheet's calculated screening, from 18% at short range to 100% at long range. Spin–orbit coupling is only in the values that name it, which are single points with any moment along the normal. Each listed charge's lowest state in the main cell was tested by our DFT code's search for lower electronic states. A charged cell is corrected to a lone defect by our own form of the dielectric-slab correction (after Komsa and others, Phys. Rev. X 4, 031044), with r²SCAN+rVV10's static polarisabilities and the far atoms' potentials.", "lab_check_and_known_error": "This kind missed its lab check for levels, sites and ionisation energies, and passed it for the type of doping. The levels were measured by tunnelling in Mo and W dichalcogenides on substrates, while these sheets are free, and are themselves uncertain by 0.1 to 0.35 eV. With spin–orbit shifts added, HSE06's one-electron levels missed 21 measured depths by 0.30 eV on average (14% of the gap, against a mark of 10%), mostly by being shallower, and ordered 87% of clearly different pairs rightly. Its charge transition levels missed 12 by 0.29 eV (15%), the screened hybrid's by 0.27 (14%), and both ordered only 55% rightly. HSE06 had the measured type of doping in 24 of 26 cases, and the site, shape or spin in 10 of 14, some of them measured on thicker crystals, and two hosts' ionisation energies missed by 3% on average. Before doubtful measurements were set aside those were 25 of 29, 10 of 15 and, for three hosts, 6%. No formation energy was checked against a measurement. In r²SCAN+rVV10, and mostly in Mo and W dichalcogenides, a cell about twice as large moved formation energies and levels by 0.02 eV on average (under 1% of the mean energy or gap), though a shallow carrier's can move by 0.2. In that functional VASP repeated 49 formation energies to 0.02 eV on average (0.7% of their mean size), and 99 levels to under 0.01 eV (0.3% of the gap). In 59 cases from across this kind, a search with three times the starts found an HSE06 state that was over 0.1 eV lower (4% of a typical gap) at 10 of 195 charges, by up to 0.85 eV, though at none in a Mo or W dichalcogenide.", "definitions": "A defect counts as named while its guests stay near their sites and no other atom leaves its own by most of a bond. Other defects of the same atoms, such as swaps, weren't searched in full. Charge transition levels are thermodynamic, between the lowest shapes and spins found at each charge, and include the weakly screened energy of charging a sheet in vacuum. Of the band gaps, only the screened hybrid's and G₀W₀'s have that energy too, so a level just beyond another method's edge (a negative depth) can be inside a free sheet's gap. The screened hybrid's depths can be a few tenths of an eV too large, as its gap is mostly wider than G₀W₀'s and lacks spin–orbit coupling. A substrate or a dielectric would narrow the gap, and make donors and acceptors shallower. A carrier spreads over the cell if its mean weight on the outer half of the atoms is over 60% of that on all. A charge that is only such a carrier isn't counted, and a method that doesn't hold a charge has no value for its levels. A defect that is positive at mid-gap acts as a donor, and one that is negative as an acceptor, while a neutral one may still be a deep trap. There two charges are given where a level lies within 0.1 eV, and a neutral defect's spread carrier counts as given up. The screening length is 2π times the in-plane polarisability. One-electron levels are Kohn–Sham eigenvalues above that method's valence band, aligned by the far atoms with no charge correction. They're among the ten bands on either side of the last filled one, less those that spread over the cell. Without spin or spin–orbit coupling each holds two electrons. HSE06's solid reservoirs have r²SCAN+rVV10's cells, which are scaled to its own minimum unless they hold layers, chains or molecules. In a limit that is rich in one of the host's elements, the monolayer sets the other's, and no further compound is considered. A method in which the monolayer is unstable against its elements has no such limits. Heights count from the bent sheet, and nearest atoms are in Å from the defect's middle, with z along the normal. Moments are Hirshfeld's. A small v is a vacancy.", "notes": ["The bottom of this sheet's conduction band is a weakly bound state near the vacuum level, so depths from it are less sure.", "B_N–v_N(-1) bends or strains the whole cell, so its energy depends on the cell's size.", "At the charge +2, r²SCAN+rVV10 didn't hold a further hole at the defect.", "In HSE06 the level to the charge -2 lies well inside the conduction band, and isn't listed."], "host_values": {"lattice_constants_Å": {"HSE06": [2.495], "r²SCAN+rVV10": [2.499], "rev-vdW-DF2": [2.509]}, "bonds_in_HSE06_Å": {"B–N": [1.44]}, "band_gap_eV": {"HSE06": 5.67, "screened hybrid": 7.72, "r²SCAN+rVV10": 5.21, "rev-vdW-DF2": 4.36, "r²SCAN+rVV10 with spin–orbit coupling": 5.21, "G₀W₀ from r²SCAN, on HSE06's structure": 7.34}, "valence_band_from_the_vacuum_eV": {"HSE06": -6.57, "screened hybrid": -7.85, "r²SCAN+rVV10": -6.04, "rev-vdW-DF2": -5.97, "r²SCAN+rVV10 with spin–orbit coupling": -6.04}, "static_screening_length_in_r²SCAN+rVV10_Å": 8.6, "formation_energy_eV_per_formula_unit": {"HSE06": -2.67, "r²SCAN+rVV10": -2.69, "rev-vdW-DF2": -2.55}}, "formation_energy_when_neutral_eV": {"caution": "Some of these results are doubtful; see the notes after them.", "from α-B and N₂ gas": {"HSE06": 13.06, "r²SCAN+rVV10": 13.12, "rev-vdW-DF2": 12.65}, "B-rich": {"HSE06": 7.72, "r²SCAN+rVV10": 7.74, "rev-vdW-DF2": 7.55}, "N-rich": {"HSE06": 15.73, "r²SCAN+rVV10": 15.81, "rev-vdW-DF2": 15.2}, "notes_on_the_results": {"caution": ["The defect bends or strains the whole cell, so its energies depend on the cell's size, and a substrate would change them."]}}, "energy_to_part_it_into_its_two_neutral_defects_eV": {"HSE06": 2.03, "r²SCAN+rVV10": 2.09, "rev-vdW-DF2": 1.93}, "charge_with_the_Fermi_level_at_mid_gap": {"HSE06": "0", "screened hybrid": "0", "r²SCAN+rVV10": "0", "rev-vdW-DF2": "0"}, "charges_stable_within_the_gap": {"HSE06": [1, 0, -1], "screened hybrid": [1, 0, -1]}, "charge_transition_levels": [{"transition": "(+1/0)", "from_the_vacuum_eV": {"HSE06": -5.35, "screened hybrid": -5.49, "r²SCAN+rVV10": -5.43, "rev-vdW-DF2": -5.42, "r²SCAN+rVV10 with spin–orbit coupling": -5.43}, "above_the_valence_band_eV": {"HSE06": 1.22, "screened hybrid": 2.36, "r²SCAN+rVV10": 0.61, "rev-vdW-DF2": 0.55, "r²SCAN+rVV10 with spin–orbit coupling": 0.61}, "below_the_conduction_band_eV": {"HSE06": 4.45, "screened hybrid": 5.36, "r²SCAN+rVV10": 4.59, "rev-vdW-DF2": 3.81, "r²SCAN+rVV10 with spin–orbit coupling": 4.59}}, {"transition": "(0/-1)", "from_the_vacuum_eV": {"HSE06": -2.55, "screened hybrid": -2.52, "r²SCAN+rVV10": -2.55, "rev-vdW-DF2": -2.86, "r²SCAN+rVV10 with spin–orbit coupling": -2.55}, "above_the_valence_band_eV": {"HSE06": 4.02, "screened hybrid": 5.33, "r²SCAN+rVV10": 3.49, "rev-vdW-DF2": 3.12, "r²SCAN+rVV10 with spin–orbit coupling": 3.49}, "below_the_conduction_band_eV": {"HSE06": 1.65, "screened hybrid": 2.39, "r²SCAN+rVV10": 1.71, "rev-vdW-DF2": 1.25, "r²SCAN+rVV10 with spin–orbit coupling": 1.71}}], "agreement_of_the_methods": "HSE06, r²SCAN+rVV10 and rev-vdW-DF2 agree on the sign of the formation energy from the elements, and span 0.47 eV, or 4% of the largest. HSE06, screened hybrid, r²SCAN+rVV10 and rev-vdW-DF2 agree on its charge at mid-gap. From the vacuum, the 4 functionals' (+1/0) levels span 0.14 eV, or 2% of HSE06's gap. From the vacuum, the 4 functionals' (0/-1) levels span 0.34 eV, or 6% of HSE06's gap.", "states": [{"charge": 1, "method": "HSE06", "net_spin_μB": 0, "structure": "One B lies 0.13 Å along the normal and 0.18 Å sideways from a site of N, with 3 B at 1.62 and 1.65 (×2) Å. A site of N is empty, and around it B–B is 2.02, 2.48 and 2.68 Å, against 2.50 Å in the perfect sheet. The two sites are 2.49 Å apart. The sheet bends by 0.5 Å across the cell.", "Bader_charges_e": ["B +0.19"], "one_electron_levels_in_the_gap_eV": {"HSE06": ["2.26: empty, 82% on B, 18% on N", "3.48: empty, 82% on B, 18% on N", "3.97: empty, 82% on B, 18% on N", "5.53: empty, 77% on B, 23% on N", "5.63: empty, 65% on B, 35% on N"], "r²SCAN+rVV10 with spin–orbit coupling": ["1.51 (×2): empty", "2.70 (×2): empty", "3.22 (×2): empty", "4.77 (×2): empty", "4.93 (×2): empty", "5.07 (×2): empty", "5.19 (×2): empty"]}, "charge_correction_eV": 0.88, "nearest_atoms": ["B 0.58 -1.00 0.10", "B -0.81 -0.10 0.12", "B -1.86 1.63 0.01", "B 0.65 -2.64 0.30", "B 2.01 -0.40 -0.39", "B 0.81 1.76 -0.18", "N -1.81 3.07 0.03", "N -1.87 -1.06 0.04", "N 0.66 3.12 -0.07", "N 1.91 -3.31 0.17", "N 1.97 1.03 -0.39", "N -0.60 -3.32 0.24", "N -3.13 1.00 -0.06", "N 3.20 -1.15 -0.34", "B -0.60 3.85 0.01", "B -1.82 -2.56 0.13", "B 3.16 -2.60 -0.07", "B -3.17 -0.43 -0.05"]}, {"charge": 0, "method": "HSE06", "net_spin_μB": 1, "structure": "One B lies 0.81 Å along the normal and 0.08 Å sideways from a site of N, with 3 B at 1.52, 1.62 and 1.68 Å. A site of N is empty, and around it B–B is 2.13, 2.86 and 2.99 Å, against 2.50 Å in the perfect sheet. The two sites are 2.49 Å apart. The sheet bends by 0.8 Å across the cell.", "largest_moments_μB": ["B 0.46", "B 0.16", "B 0.10", "B 0.08"], "Bader_charges_e": ["B +0.40"], "one_electron_levels_in_the_gap_eV": {"HSE06": ["0.29: up, filled, 76% on B, 24% on N", "1.45: up, filled, 81% on B, 19% on N", "4.69: up, empty, 83% on B, 17% on N", "0.46: down, filled, 78% on B, 22% on N", "3.49: down, empty, 86% on B, 14% on N", "4.75: down, empty, 83% on B, 17% on N"], "r²SCAN+rVV10 with spin–orbit coupling": ["0.04: filled", "0.33: filled", "0.48: filled", "1.19: filled", "2.73: empty", "3.91: empty", "3.95: empty", "5.13: empty", "5.17: empty"]}, "nearest_atoms": ["B 0.46 -0.68 1.50", "B -1.89 2.17 0.25", "B 0.23 2.18 0.25", "B -1.00 -0.37 1.22", "B 1.67 0.06 0.73", "B 0.36 -2.26 0.94", "N -3.19 1.42 0.26", "N 1.52 1.46 0.31", "N -2.06 3.59 0.15", "N 0.37 3.60 0.08", "N 2.88 -0.71 0.45", "N 1.62 -2.92 0.64", "N -0.88 -2.97 0.66", "N -2.18 -0.81 0.73", "B 2.86 -2.16 0.51", "B -3.33 -0.02 0.38", "B -0.85 4.35 0.08"]}, {"charge": -1, "method": "HSE06", "net_spin_μB": 0, "structure": "One B lies 0.97 Å along the normal and 0.11 Å sideways from a site of N, with 3 B at 1.48, 1.60 and 1.66 Å. Around a taken site of N, B–B has closed from 2.50 to 2.14 Å. A site of N is empty, and around it B–B is 2.08, 2.94 and 2.98 Å, against 2.50 Å in the perfect sheet. The two sites are 2.50 Å apart. The sheet bends by 0.8 Å across the cell.", "Bader_charges_e": ["B +0.65"], "one_electron_levels_in_the_gap_eV": {"HSE06": ["0.01: filled, 79% on N, 21% on B", "0.42: filled, 79% on N, 21% on B", "1.22: filled, 71% on B, 29% on N", "1.79: filled, 86% on B, 14% on N", "3.23: filled, 86% on B, 13% on N", "5.39: empty, 82% on B, 18% on N"], "r²SCAN+rVV10 with spin–orbit coupling": ["0.05 (×2): filled", "0.14 (×2): filled", "0.44 (×2): filled", "1.26 (×2): filled", "1.73 (×2): filled", "2.97 (×2): filled", "4.58 (×2): empty"]}, "charge_correction_eV": 0.97, "nearest_atoms": ["B 0.48 -0.68 1.66", "B -1.87 2.17 0.24", "B 0.21 2.17 0.25", "B -0.89 -0.45 1.14", "B 1.62 0.03 0.81", "B 0.34 -2.20 1.01", "N -3.18 1.42 0.26", "N 1.49 1.46 0.34", "N -2.07 3.60 0.15", "N 2.85 -0.72 0.42", "N 0.36 3.61 0.08", "N 1.61 -2.91 0.63", "N -2.14 -0.83 0.64", "N -0.90 -2.97 0.69", "B -3.28 -0.04 0.36", "B 2.83 -2.16 0.47", "B -0.85 4.35 0.07", "B -2.13 -2.27 0.53"]}], "lowest_neutral_shapes_of_the_search": [{"method": "r²SCAN+rVV10, roughly, in the small cell", "above_the_lowest_eV": 0.0, "net_spin_μB": 1, "structure": "One B lies 0.79 Å along the normal and 0.07 Å sideways from a site of N, with 3 B at 1.52, 1.61 and 1.67 Å. A site of N is empty, and around it B–B is 2.18, 2.80 and 2.93 Å, against 2.50 Å in the perfect sheet. The two sites are 2.50 Å apart. The sheet bends by 0.5 Å across the cell."}, {"method": "r²SCAN+rVV10, roughly, in the small cell", "above_the_lowest_eV": 2.44, "net_spin_μB": 1, "structure": "One B lies 0.74 Å along the normal and 1.08 Å sideways from a site of B, with 1 N at 1.45 Å and 2 B at 1.57 and 1.62 Å. From it, that site's other neighbours are 1 N at 2.67 Å. One B lies 0.67 Å along the normal and 0.91 Å sideways from a site of B, with 1 N at 1.49 Å and 2 B at 1.57 and 1.73 Å. A site of N is empty, and around it B–B is 2.76 Å, against 2.50 Å in the perfect sheet. A site of N is empty, and around it B–B is 2.06, 2.61 and 2.65 Å, against 2.50 Å in the perfect sheet. The sheet bends by 0.7 Å across the cell."}], "run_times": ["r²SCAN+rVV10 single point in our DFT code (50 atoms): 9 s on 4 vCPUs (AMD EPYC).", "r²SCAN+rVV10 rough relaxations of the search, up to eight in turn, in our DFT code, 13 runs (49 atoms): 61 to 5,850 s each on 4 vCPUs (AMD EPYC, Intel Xeon).", "relaxations with a learned potential, and not DFT (49 atoms): 9 s on one shared H100.", "relaxations with the learned potential PET-MAD, and not DFT (49 atoms): 85 s on 16 vCPUs (Intel Xeon).", "r²SCAN+rVV10 single point in our DFT code, 5 runs (161 to 162 atoms): 28 to 235 s each on 16 vCPUs (AMD EPYC, Intel Xeon).", "r²SCAN+rVV10 relaxation in our DFT code, 8 runs (161 atoms): 192 to 3,174 s each on 16 vCPUs (AMD EPYC, Intel Xeon).", "HSE06 single point in our DFT code (162 atoms): 16 s on one H200.", "HSE06 relaxation in our DFT code, 3 runs (161 atoms): 12 to 27 s each on one H200.", "HSE06 relaxation in our DFT code (161 atoms): 10,450 s on 16 vCPUs (Intel Xeon).", "HSE06 relaxation in our DFT code, 6 runs (161 atoms): 15 to 124 s each on one H100.", "HSE06 search for a lower electronic state in our DFT code, 4 runs (161 atoms): 26 to 141 s each on one H100.", "r²SCAN+rVV10 search for a lower electronic state in our DFT code, 3 runs (161 atoms): 111 to 387 s each on 16 vCPUs (AMD EPYC, Intel Xeon).", "screened hybrid single point in our DFT code (162 atoms): 33 s on one H200.", "screened hybrid single point with a search for a lower electronic state in our DFT code, 4 runs (161 atoms): 41 to 214 s each on one H100.", "rev-vdW-DF2 single point in our DFT code (162 atoms): 27 s on 16 vCPUs (AMD EPYC).", "rev-vdW-DF2 relaxation with a search for a lower electronic state in our DFT code, 4 runs (161 atoms): 97 to 5,463 s each on 16 vCPUs (AMD EPYC, Intel Xeon).", "r²SCAN+rVV10 spin–orbit single point in our DFT code (162 atoms): 14 s on one H200.", "r²SCAN+rVV10 spin–orbit single point with a search for a lower electronic state in our DFT code, 3 runs (161 atoms): 11 to 22 s each on one H100."]}